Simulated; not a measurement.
{"formula": "AuGaBr5", "space_group": "C2/c", "property": "orbital make-up of the electronic states", "method": {"name": "r²SCAN+rVV10, with Löwdin's projections of the states", "program": "our DFT code", "known_error": "In our tests on 61 crystals, our DFT code and VASP agreed within 0.05 eV on a centre and 1 point on a share nine times in ten, but another choice of orbitals often changes a share by 10 to 60% of itself, and typically moves a centre by 0.1 eV, or by 0.3 for an early metal's d and 0.7 for a metal's p."}, "notes": ["Our DFT code projects the states on free atoms' orbitals, made orthogonal by Löwdin's method, and our own script averages over energy, so counts and shares are approximate.", "A shell's centre is the mean energy of the middle 80% of its filled states, over all its element's atoms, and its marks are the means around their 10% and 90% points. Its count includes its share of the bonds, so a formally empty shell has one too.", "Energies are from the Fermi level, and states are counted down to −12 eV, or −17 for Ga 4s, Ga 4p and Br 4p. A shell may have gaps between its marks, so its centre is a mean and needn't be a level. Weight in a distant band can pull a mark far out, and the centre too.", "Densities of states are of both spins, and are converged to about 5%, except beside narrow peaks and in dips. Those at the Fermi level are averaged over about 0.1 eV, so beside a steep edge they take in its tail.", "The rest of the states lies in shells that aren't named, such as most elements' outer s, or in no orbital, as between the atoms. Most metals' empty p shells aren't projected on, so their neighbours' counts and shares take in part of that weight.", "These states are calculated without spin–orbit coupling, which would split Au 5d and Br 4p."], "caution": "The crystal's structure or ground state is in some doubt; see the notes after the results.", "structure": {"cell": {"a": 9.412, "b": 10.575, "c": 10.431, "beta": 122.96}, "sites": [["Au", "4a", 0, 0, 0], ["Ga", "4e", 0, 0.4395, 0.25], ["Br", "4e", 0, 0.9636, 0.25], ["Br", "8f", -0.0338, 0.3276, 0.0489], ["Br", "8f", 0.2181, 0.398, 0.8502]], "relaxed_in": "r²SCAN+rVV10", "starting_structure": "a calculated one from the Alexandria database"}, "values": {"filled_shells": {"Au 5d": {"electrons_per_atom": 9.4, "centre_eV": -3.77, "lower_mark_eV": -5.5, "upper_mark_eV": -1.9}, "Ga 4s": {"electrons_per_atom": 1.0, "centre_eV": -8.26, "lower_mark_eV": -15.9, "upper_mark_eV": -5.2}, "Ga 4p": {"electrons_per_atom": 1.6, "centre_eV": null, "lower_mark_eV": null, "upper_mark_eV": -2.6}, "Br 4p": {"electrons_per_atom": 5.3, "centre_eV": -2.65, "lower_mark_eV": -5.4, "upper_mark_eV": -1.2}}, "states_at_the_fermi_level_per_eV_per_atom": 0.052, "mean_states_per_eV_per_atom_in_ranges_from_the_fermi_level": {"−1.5 to 0 eV": 0.71, "−0.3 to 0 eV": 0.079, "0 to 0.3 eV": 0.1, "0 to 1.5 eV": 0.095}, "shares_at_the_fermi_level_percent": {"Br 4p": 62, "Au 5d": 32, "the rest": 6}, "states_at_the_fermi_level_per_eV_per_atom_of_its_element": {"Au 5d": 0.11, "Ga 4s": 0.0, "Ga 4p": 0.002, "Br 4p": 0.045}}, "ground_state": {"method": "r²SCAN+rVV10", "program": "our DFT code", "energy_above_hull_meV_per_atom": 47, "magnetic_order": "none"}, "notes_on_the_results": {"notes": ["Part of Ga 4p lies far down, among the s bands, which pull its lower mark down to −15.8 eV, and can pull its centre too, which comes out at −7.21 eV, so neither is given as a value.", "Within 1.5 eV of the Fermi level the density of states, per eV and atom and averaged over about 0.1 eV, is highest (2.00) at −1.30 eV. It stays above half of that from −1.98 to −1.02 eV, which reaches beyond those 1.5 eV. Within 1.5 eV of the Fermi level it is lowest (0.000) at the upper end of that range.", "The remaining notes are on the crystal's structure and ground state.", "The crystal's relaxation moved far from the starting structure.", "The ground state's bands, in r²SCAN+rVV10, touch or overlap only slightly, and that functional can close a real gap."]}, "run_times": {"this_property": ["Our DFT code, r²SCAN+rVV10 single point with density of states (14 atoms, 100 k-points, 800-point k-mesh for the density of states): 59 s on 16 vCPUs (Intel Xeon)."]}}